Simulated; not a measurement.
{"property": "XPS core-level shifts at a defect", "host": "silicon", "formula": "Si", "space_group": "Fd-3m", "defect": "Al on a site of Si next to an interstitial Na", "symbol": "Al_Si–Na_i(0)", "charge": 0, "series": ["Core-level shifts of Al in silicon", "Core-level shifts of Na in silicon", "Core-level shifts of the host's atoms around a guest on a site of Si next to an interstitial Na in silicon"], "method": "Every value is calculated by DFT, and not measured, in the plane-wave PAW program VASP 6.6.1. The cell has 216 sites, on a lattice from r²SCAN in our DFT code, with one mean-value k-point, a cutoff of 320 eV, a finer grid for the density than usual and the PAW files Al_GW, Na_pv and Si_GW. The start is the lowest state of this charge in an earlier search of many sites, shapes and spins, in r²SCAN and HSE06. Its relaxation is in the meta-GGA r²SCAN, as a closed shell. That state's bonds, charges and core levels are used to choose at most three atoms, within 5.5 Å of the defect. On that structure, r²SCAN, the screened hybrid HSE06 and the GGA PBEsol give each one's binding energy as the difference of two total energies (ΔSCF), without and with a whole core hole. Its electron leaves the cell, the valence electrons relax, and the atoms and the other core electrons are held. The hole has no spin, and there is no spin–orbit coupling. Such an energy holds a constant of the PAW file, so only its shift is given, from a reference in the same supercell. Our own code aligns each cell with the perfect one by its far atoms' core levels, and takes out the potential of a charged defect's images, as Kumagai and Oba's point charges (Phys. Rev. B 89, 195205) in the crystal's calculated static permittivity. The warm-ups start from neutral atoms' density, which in a charged cell draws a harmless warning from VASP's mixer (BRMIX).", "definitions": "A positive shift is to a higher binding energy. It's that between two peaks of one sample, with one Fermi level, in the limit of few defects. A defect that moves the Fermi level also moves all the peaks together, which isn't counted. A charged defect's own potential is counted, with no screening by free carriers or by a nearby defect of the other sign. The initial-state part is from the Kohn–Sham core level in the ground state, and the screening part is the rest, which is negative where the electrons screen the hole better than at the reference. The final state is the one that an SCF with a closed shell reached, and there are no satellites, widths or intensities. Few atoms lie beside a dilute defect, so a shift doesn't show that its peak could be seen. A small v is a vacancy.", "lab_check": "This method missed its lab check, whose mark was a mean miss of 25%. On 36 shifts of a host's atom with one or two known bonds changed, r²SCAN's mean miss was 0.63 eV, or 56% of the measured shifts' mean size (59% in HSE06 and 52% in PBEsol). Of the 34 that were measured at 0.3 eV or more, it gave 33 the right sign and 1 almost no shift, but it gave the smaller shift of Si–H in silicon the wrong sign. All are lines of O, C, Si, Ge or As, so no metal's line was checked, and none was measured at a lone defect in a bulk crystal. They are of the same bond at a surface, at an interface or in a film, where its strain, screening and charge differ. Our shift was too large in 13 of the 14 where our defect was charged (mostly O–H), and too small in 15 of the 22 where it was neutral. On 6 shifts between two forms of a guest, mostly in heavily doped or implanted samples, r²SCAN's mean miss was 2.55 eV (89%), with every sign right. Most of that miss is from two shifts in SiO₂ between forms of opposite charge, which it made about 2.5 times too large.", "known_error": "In our tests in r²SCAN, a cell about twice as large moved 35 shifts at 16 charged defects by a mean 0.02 eV (1.5% of their mean size) and at most 0.08, and 12 shifts at 6 neutral ones by a mean 0.04 eV (6%) and at most 0.15, at a deep defect in silicon. A cutoff of 600 eV with harder PAW files for the light elements moved 20 shifts by a mean 0.01 eV (0.7%). Like atoms' core levels in the perfect cells differ by up to 0.04 eV, and mostly by under 0.01, so a shift of under 0.1 eV means little. Searching 61 defects again, with three times the random moves, found a lower state at 7 of their 183 stable charges (4%).", "notes": ["With one k-point, atoms that should be alike beside a deep defect in silicon can differ in their places and shifts, and the most shifted of them is the one given. ", "In our tests on a few gas molecules, the frozen core of this PAW file for Al put two Al 2p shifts a mean 0.15 eV (12%) off all-electron ΔSCF's in PySCF.", "In our tests on a few gas molecules, the frozen core of this PAW file for Si made Si 2p shifts about 10% larger than all-electron ΔSCF's in PySCF with bonds to F or Cl, and about 20% with bonds to O."], "lines": [{"line": "Al 2p", "atom": "Al1", "which": "the defect's own Al", "neighbours_in_r²SCAN": "4 Si at 2.36 to 2.51 Å and 1 Na at 2.53 Å", "against": "the line of Al_Si(-1) in the same crystal", "shift_eV": {"r²SCAN": 0.62, "HSE06": 0.64, "PBEsol": 0.58}, "agreement_between_methods": "The three methods agree on the sign. They span 0.06 eV, or 10% of their mean size.", "parts_in_r²SCAN_eV": {"initial_state": 0.64, "screening": -0.02}, "alignment_and_images_included_in_r²SCAN_eV": 0.24, "reference_sites_in_r²SCAN": [{"neighbours": "4 Si at 2.41 to 2.42 Å"}]}, {"line": "Na 1s", "atom": "Na2", "which": "the defect's own Na", "neighbours_in_r²SCAN": "1 Al at 2.53 Å and 9 Si at 2.53 to 2.79 Å", "against": "the line of Na_i(+1) in the same crystal", "shift_eV": {"r²SCAN": -0.49, "HSE06": -0.5, "PBEsol": -0.46}, "agreement_between_methods": "The three methods agree on the sign. They span 0.04 eV, or 8% of their mean size.", "parts_in_r²SCAN_eV": {"initial_state": -0.48, "screening": -0.01}, "alignment_and_images_included_in_r²SCAN_eV": -0.22, "reference_sites_in_r²SCAN": [{"neighbours": "10 Si at 2.50 to 2.78 Å"}]}, {"line": "Si 2p", "atom": "Si5", "which": "the Si whose bonds the defect changes most, or one of several such, which is on or near a site of its own, 2.5 Å from the nearest part of the defect", "neighbours_in_r²SCAN": "3 Si at 2.34 to 2.41 Å, 1 Al at 2.50 Å and 1 Na at 2.77 Å", "against": "the line of Si in the perfect crystal", "shift_eV": {"r²SCAN": -0.42, "HSE06": -0.42, "PBEsol": -0.38}, "agreement_between_methods": "The three methods agree on the sign. They span 0.04 eV, or 10% of their mean size.", "parts_in_r²SCAN_eV": {"initial_state": -0.41, "screening": -0.01}, "alignment_and_images_included_in_r²SCAN_eV": 0.02, "reference_sites_in_r²SCAN": [{"neighbours": "4 Si at 2.36 Å"}]}], "structure_in_r²SCAN": {"shape": "One Al lies on a 4-fold site of Si, with 4 Si at 2.36 to 2.51 Å and 1 Na at 2.53 Å. One Na lies between the sites, with 1 Al at 2.53 Å and 9 Si at 2.53 to 2.79 Å. Those two atoms are 2.53 Å apart.", "largest_force_eV_per_Å": 0.02, "triplet_above_the_closed_shell_at_this_structure_and_k_point_eV": 1.06, "nearest_and_most_shifted_atoms": {"columns": "atom, x, y and z (Å from the defect's middle), and initial-state shift (eV; Al 2p, Na 1s and Si 2p) from its own site in the perfect crystal, or for one of the defect's own atoms from its reference", "rows": ["Al1 -0.729 0.731 -0.730 +0.64", "Na2 0.729 -0.730 0.730 -0.48", "Si3 -2.095 2.091 -2.092 -0.56", "Si4 0.781 2.034 0.781 -0.41", "Si5 0.779 -0.782 -2.034 -0.41", "Si6 -2.035 -0.783 0.781 -0.39", "Si7 2.204 0.702 2.203 +0.21", "Si8 2.203 -2.204 -0.703 +0.21", "Si9 -0.703 -2.206 2.205 +0.21", "Si10 0.753 -0.754 3.520 +0.18", "Si11 3.521 -0.753 0.753 +0.18", "Si12 0.752 -3.522 0.753 +0.18", "Si13 -0.620 3.370 -3.372 -0.08", "Si14 -3.373 3.372 -0.620 -0.08", "Si15 -3.373 0.618 -3.373 -0.08", "Si16 2.130 0.600 -3.354 -0.07"]}, "references": {"Al_Si(-1)": "One Al lies on a 4-fold site of Si, with 4 Si at 2.41 to 2.42 Å.", "Na_i(+1)": "One Na lies between the sites, with 10 Si at 2.50 to 2.78 Å."}, "primitive_cell_Å": ["0.0000 2.7221 -2.7221", "-2.7221 -2.7221 0.0000", "0.0000 2.7221 2.7221"], "supercell_matrix": [[-3, -6, -3], [-3, 0, 3], [-3, 0, -3]], "nearest_image_Å": 16.3}, "run_times": ["r²SCAN relaxation in VASP, with core levels and a triplet's single point, 3 runs (216 to 217 atoms): 602 to 908 s each on 16 vCPUs (AMD EPYC).", "r²SCAN relaxation of the perfect cell in VASP, with core levels (216 atoms): 389 s on 16 vCPUs (AMD EPYC).", "r²SCAN single point in VASP, and its Bader charges in critic2 (216 atoms): 1,097 s on 16 vCPUs (AMD EPYC).", "r²SCAN single points without a core hole and with each, in VASP, from a semilocal warm-up, 4 runs (216 to 217 atoms): 454 to 1,682 s each on 16 vCPUs (AMD EPYC).", "HSE06 single point without a core hole, in VASP, from a semilocal warm-up, 4 runs (216 to 217 atoms): 643 to 1,263 s each on 16 vCPUs (AMD EPYC, Intel Xeon).", "HSE06 single point with a core hole, in VASP, from a semilocal warm-up, 6 runs (216 to 217 atoms): 1,103 to 1,565 s each on 16 vCPUs (AMD EPYC, Intel Xeon).", "PBEsol single points without a core hole and with each, in VASP, from a semilocal warm-up, 4 runs (216 to 217 atoms): 262 to 850 s each on 16 vCPUs (AMD EPYC).", "PBEsol single point without a core hole, in VASP, from a semilocal warm-up (216 atoms): 176 s on 16 vCPUs (AMD EPYC)."]}